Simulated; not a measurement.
{"series": "Responses to fields and strains: Hf0.5Zr0.5O2 with 1 Y on cation sites, 1 X on cation sites and 1 anion vacancy, in a cell of 32 formula units, stress-free", "what_changes": "the element X", "about": "These values are gathered from the members' own records, and the series may have further members that aren't given here. A pair of members is compared in the methods that have both. The methods disagree on it if two put it in opposite orders, each by more than any stated margin, and it's otherwise too close to tell if one is within that margin. Signs are counted likewise. A percentage is null where the mean size is within the margin. Agreement between methods doesn't show that they're right.", "quantities": [{"quantity": "the polar phase's mean static permittivity", "methods_and_checks": ["DFT, for one domain at 0 K, from structures that the learned potential PET-MAD proposed. Each functional has its own relaxations. Against measurements, the static permittivity of stress-free cells in r²SCAN+rVV10 had errors of −31 to +145% (8 values) in HfO2 and its alloys and −11 to +27% (6 values) in ZrO2 and its alloys."], "members": [{"member": "Gd", "r²SCAN+rVV10": 22.9, "r²SCAN": 23.7, "PBEsol": 24.3, "LDA": 22.9, "HSE06": 22.8}, {"member": "Ga", "r²SCAN+rVV10": 23.7, "r²SCAN": 24.3, "PBEsol": 24.9, "LDA": 23.7, "HSE06": 23.3}, {"member": "Sc", "r²SCAN+rVV10": 22.6, "r²SCAN": 23.3, "PBEsol": 23.9, "LDA": 22.6, "HSE06": 22.4}], "agreement": {"margin": 0.2, "all methods": {"on_each_member's_sign": {"agree": 3, "disagree": 0}, "on_each_pair's_order": {"agree": 3, "disagree": 0}}, "r²SCAN against r²SCAN+rVV10": {"on_each_member's_sign": {"agree": 3, "disagree": 0}, "on_each_pair's_order": {"agree": 3, "disagree": 0}, "mean_difference": 0.7, "mean_absolute_difference_as_percent_of_the_mean_size": 3.0, "mean_absolute_difference_in_changes_between_members_as_percent_of_their_mean_size": 18.2}, "PBEsol against r²SCAN+rVV10": {"on_each_member's_sign": {"agree": 3, "disagree": 0}, "on_each_pair's_order": {"agree": 3, "disagree": 0}, "mean_difference": 1.3, "mean_absolute_difference_as_percent_of_the_mean_size": 5.6, "mean_absolute_difference_in_changes_between_members_as_percent_of_their_mean_size": 18.2}, "LDA against r²SCAN+rVV10": {"on_each_member's_sign": {"agree": 3, "disagree": 0}, "on_each_pair's_order": {"agree": 3, "disagree": 0}, "mean_difference": 0.0, "mean_absolute_difference_as_percent_of_the_mean_size": 0.0, "mean_absolute_difference_in_changes_between_members_as_percent_of_their_mean_size": 0.0}, "HSE06 against r²SCAN+rVV10": {"on_each_member's_sign": {"agree": 3, "disagree": 0}, "on_each_pair's_order": {"agree": 3, "disagree": 0}, "mean_difference": -0.233, "mean_absolute_difference_as_percent_of_the_mean_size": 1.0, "mean_absolute_difference_in_changes_between_members_as_percent_of_their_mean_size": 27.3}}}, {"quantity": "the polar phase's e33, in C/m²", "methods_and_checks": ["DFT, for one domain at 0 K, from structures that the learned potential PET-MAD proposed. Each functional has its own relaxations. Signs are for an axis along the polarisation, as counted from the fluorite structure. This quantity wasn't checked against measurements in HfO2 or ZrO2."], "members": [{"member": "Gd", "r²SCAN+rVV10": -1.5, "r²SCAN": -1.32, "PBEsol": -1.38, "LDA": -1.58, "HSE06": -1.25}, {"member": "Ga", "r²SCAN+rVV10": -1.26, "r²SCAN": -1.14, "PBEsol": -1.19, "LDA": -1.29, "HSE06": -1.1}, {"member": "Sc", "r²SCAN+rVV10": -1.35, "r²SCAN": -1.19, "PBEsol": -1.27, "LDA": -1.46, "HSE06": -1.16}], "agreement": {"margin": 0.015, "all methods": {"on_each_member's_sign": {"agree": 3, "disagree": 0}, "on_each_pair's_order": {"agree": 3, "disagree": 0}}, "r²SCAN against r²SCAN+rVV10": {"on_each_member's_sign": {"agree": 3, "disagree": 0}, "on_each_pair's_order": {"agree": 3, "disagree": 0}, "mean_difference": 0.153, "mean_absolute_difference_as_percent_of_the_mean_size": 11.2, "mean_absolute_difference_in_changes_between_members_as_percent_of_their_mean_size": 25.0}, "PBEsol against r²SCAN+rVV10": {"on_each_member's_sign": {"agree": 3, "disagree": 0}, "on_each_pair's_order": {"agree": 3, "disagree": 0}, "mean_difference": 0.09, "mean_absolute_difference_as_percent_of_the_mean_size": 6.6, "mean_absolute_difference_in_changes_between_members_as_percent_of_their_mean_size": 20.8}, "LDA against r²SCAN+rVV10": {"on_each_member's_sign": {"agree": 3, "disagree": 0}, "on_each_pair's_order": {"agree": 3, "disagree": 0}, "mean_difference": -0.0733, "mean_absolute_difference_as_percent_of_the_mean_size": 5.4, "mean_absolute_difference_in_changes_between_members_as_percent_of_their_mean_size": 33.3}, "HSE06 against r²SCAN+rVV10": {"on_each_member's_sign": {"agree": 3, "disagree": 0}, "on_each_pair's_order": {"agree": 3, "disagree": 0}, "mean_difference": 0.2, "mean_absolute_difference_as_percent_of_the_mean_size": 14.6, "mean_absolute_difference_in_changes_between_members_as_percent_of_their_mean_size": 37.5}}}, {"quantity": "the polar phase's d33 with its plane clamped, in pm/V", "methods_and_checks": ["DFT, for one domain at 0 K, from structures that the learned potential PET-MAD proposed. Each functional has its own relaxations. Signs are for an axis along the polarisation, as counted from the fluorite structure. This quantity wasn't checked against measurements in HfO2 or ZrO2."], "members": [{"member": "Gd", "r²SCAN+rVV10": -4.05, "r²SCAN": -3.52, "PBEsol": -3.84, "LDA": -4.26, "HSE06": -3.23}, {"member": "Ga", "r²SCAN+rVV10": -3.21, "r²SCAN": -2.91, "PBEsol": -3.15, "LDA": -3.26, "HSE06": -2.74}, {"member": "Sc", "r²SCAN+rVV10": -3.5, "r²SCAN": -3.08, "PBEsol": -3.44, "LDA": -3.8, "HSE06": -2.92}], "agreement": {"margin": 0.05, "all methods": {"on_each_member's_sign": {"agree": 3, "disagree": 0}, "on_each_pair's_order": {"agree": 3, "disagree": 0}}, "r²SCAN against r²SCAN+rVV10": {"on_each_member's_sign": {"agree": 3, "disagree": 0}, "on_each_pair's_order": {"agree": 3, "disagree": 0}, "mean_difference": 0.417, "mean_absolute_difference_as_percent_of_the_mean_size": 11.6, "mean_absolute_difference_in_changes_between_members_as_percent_of_their_mean_size": 27.4}, "PBEsol against r²SCAN+rVV10": {"on_each_member's_sign": {"agree": 3, "disagree": 0}, "on_each_pair's_order": {"agree": 3, "disagree": 0}, "mean_difference": 0.11, "mean_absolute_difference_as_percent_of_the_mean_size": 3.1, "mean_absolute_difference_in_changes_between_members_as_percent_of_their_mean_size": 17.9}, "LDA against r²SCAN+rVV10": {"on_each_member's_sign": {"agree": 3, "disagree": 0}, "on_each_pair's_order": {"agree": 3, "disagree": 0}, "mean_difference": -0.187, "mean_absolute_difference_as_percent_of_the_mean_size": 5.2, "mean_absolute_difference_in_changes_between_members_as_percent_of_their_mean_size": 29.8}, "HSE06 against r²SCAN+rVV10": {"on_each_member's_sign": {"agree": 3, "disagree": 0}, "on_each_pair's_order": {"agree": 3, "disagree": 0}, "mean_difference": 0.623, "mean_absolute_difference_as_percent_of_the_mean_size": 17.4, "mean_absolute_difference_in_changes_between_members_as_percent_of_their_mean_size": 41.7}}}, {"quantity": "the tetragonal phase's mean static permittivity", "methods_and_checks": ["DFT, for one domain at 0 K, from structures that the learned potential PET-MAD proposed. Each functional has its own relaxations. Against measurements, the static permittivity of stress-free cells in r²SCAN+rVV10 had errors of −31 to +145% (8 values) in HfO2 and its alloys and −11 to +27% (6 values) in ZrO2 and its alloys."], "members": [{"member": "Gd", "r²SCAN+rVV10": 47.1, "r²SCAN": 61.0, "PBEsol": 49.6, "LDA": 38.6, "HSE06": 51.7}, {"member": "Ga", "note": "In r²SCAN+rVV10, r²SCAN, PBEsol and HSE06 the tetragonal cell has distorted with the cell's own period, and only 69 to 72% of the Hf and Zr that could have eight bonds keep them. That can halve its permittivity. The other methods are in a less distorted form. The tetragonal phase's ions don't respond linearly to fields of ±1 MV/cm in r²SCAN+rVV10, so its linear values may hold only for much smaller ones.", "r²SCAN+rVV10": 41.9, "r²SCAN": 41.8, "PBEsol": 45.1, "LDA": 39.7, "HSE06": 38.6}, {"member": "Sc", "note": "In r²SCAN the tetragonal cell has distorted with the cell's own period, and only 53% of the Hf and Zr that could have eight bonds keep them. That can halve its permittivity. The other methods are in a less distorted form.", "r²SCAN+rVV10": 51.3, "r²SCAN": 36.3, "PBEsol": 55.3, "LDA": 41.1, "HSE06": 55.5}], "agreement": {"margin": 0.4, "all methods": {"on_each_member's_sign": {"agree": 3, "disagree": 0}, "on_each_pair's_order": {"agree": 0, "disagree": 3}}, "r²SCAN against r²SCAN+rVV10": {"on_each_member's_sign": {"agree": 3, "disagree": 0}, "on_each_pair's_order": {"agree": 1, "disagree": 2}, "mean_difference": -0.4, "mean_absolute_difference_as_percent_of_the_mean_size": 20.7, "mean_absolute_difference_in_changes_between_members_as_percent_of_their_mean_size": 307.4}, "PBEsol against r²SCAN+rVV10": {"on_each_member's_sign": {"agree": 3, "disagree": 0}, "on_each_pair's_order": {"agree": 3, "disagree": 0}, "mean_difference": 3.23, "mean_absolute_difference_as_percent_of_the_mean_size": 6.9, "mean_absolute_difference_in_changes_between_members_as_percent_of_their_mean_size": 16.0}, "LDA against r²SCAN+rVV10": {"on_each_member's_sign": {"agree": 3, "disagree": 0}, "on_each_pair's_order": {"agree": 2, "disagree": 1}, "mean_difference": -6.97, "mean_absolute_difference_as_percent_of_the_mean_size": 14.9, "mean_absolute_difference_in_changes_between_members_as_percent_of_their_mean_size": 85.1}, "HSE06 against r²SCAN+rVV10": {"on_each_member's_sign": {"agree": 3, "disagree": 0}, "on_each_pair's_order": {"agree": 3, "disagree": 0}, "mean_difference": 1.83, "mean_absolute_difference_as_percent_of_the_mean_size": 8.6, "mean_absolute_difference_in_changes_between_members_as_percent_of_their_mean_size": 84.0}}}, {"quantity": "the monoclinic phase's mean static permittivity", "methods_and_checks": ["DFT, for one domain at 0 K, from structures that the learned potential PET-MAD proposed. Each functional has its own relaxations. Against measurements, the static permittivity of stress-free cells in r²SCAN+rVV10 had errors of −31 to +145% (8 values) in HfO2 and its alloys and −11 to +27% (6 values) in ZrO2 and its alloys."], "members": [{"member": "Gd", "r²SCAN+rVV10": 18.2, "r²SCAN": 18.6, "PBEsol": 19.1, "LDA": 18.1, "HSE06": 17.9}, {"member": "Ga", "r²SCAN+rVV10": 18.5, "r²SCAN": 18.8, "PBEsol": 19.4, "LDA": 18.5, "HSE06": 18.1}, {"member": "Sc", "r²SCAN+rVV10": 18.2, "r²SCAN": 18.6, "PBEsol": 19.1, "LDA": 18.1, "HSE06": 17.9}], "agreement": {"margin": 0.2, "all methods": {"on_each_member's_sign": {"agree": 3, "disagree": 0}, "on_each_pair's_order": {"agree": 0, "disagree": 0, "too_close_to_tell": 3}}, "r²SCAN against r²SCAN+rVV10": {"on_each_member's_sign": {"agree": 3, "disagree": 0}, "on_each_pair's_order": {"agree": 0, "disagree": 0, "too_close_to_tell": 3}, "mean_difference": 0.367, "mean_absolute_difference_as_percent_of_the_mean_size": 2.0, "mean_absolute_difference_in_changes_between_members_as_percent_of_their_mean_size": 33.3}, "PBEsol against r²SCAN+rVV10": {"on_each_member's_sign": {"agree": 3, "disagree": 0}, "on_each_pair's_order": {"agree": 2, "disagree": 0, "too_close_to_tell": 1}, "mean_difference": 0.9, "mean_absolute_difference_as_percent_of_the_mean_size": 4.9, "mean_absolute_difference_in_changes_between_members_as_percent_of_their_mean_size": 0.0}, "LDA against r²SCAN+rVV10": {"on_each_member's_sign": {"agree": 3, "disagree": 0}, "on_each_pair's_order": {"agree": 2, "disagree": 0, "too_close_to_tell": 1}, "mean_difference": -0.0667, "mean_absolute_difference_as_percent_of_the_mean_size": 0.4, "mean_absolute_difference_in_changes_between_members_as_percent_of_their_mean_size": 33.3}, "HSE06 against r²SCAN+rVV10": {"on_each_member's_sign": {"agree": 3, "disagree": 0}, "on_each_pair's_order": {"agree": 0, "disagree": 0, "too_close_to_tell": 3}, "mean_difference": -0.333, "mean_absolute_difference_as_percent_of_the_mean_size": 1.8, "mean_absolute_difference_in_changes_between_members_as_percent_of_their_mean_size": 33.3}}}]}